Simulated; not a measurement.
{"subject": "Diffusion of one Ni adatom on Co(0001) under 1.5% of biaxial tension", "series": ["Adatoms on Co(0001) under 1.5% of biaxial tension, in which the adatom changes", "Ni adatoms on Co(0001), under strain, in which the biaxial strain changes"], "substrate": "The cell has Co₆₄ and one adatom, in 10.21 × 10.21 Å at 60°, and is 22.0 Å high. It was cut from the hcp crystal (a = 2.516 Å in RPBE, and r²SCAN+rVV10's c/a of 1.626), with close-packed rows along x, and its lowest 32 atoms are held. In RPBE the slab's moments of over 0.3 μB are all parallel. The clean slab was relaxed in each semilocal method, also from one random shake, which found nothing lower by over 0.02 eV. No other reconstruction was tried, whatever the real face does.", "method": {"RPBE": "Plane-wave PAW in the DFT code, with a cutoff of 420 eV (the middle of a smooth one), 3 × 3 k-points centred on Γ, Gaussian smearing of 0.15 eV extrapolated to zero, and a dipole correction. Spin is collinear, with a free moment. Each site and saddle is converged to 0.03 eV/Å on DFT's own forces, and each saddle's DFT curvature along its path is negative or nearly zero, unless a doubt says otherwise. Forces had an SCF tolerance of 1e-6 eV an atom, which is looser than the default. Each energy had the default, and the program's search for lower electronic states. In a magnetic slab that search keeps the order of the slab's moments.", "r²SCAN+rVV10": "Converged in the same way at its own lattice constant (-2.1%), with a cutoff of 510 eV. Its points began at RPBE's, and it had no search of its own for other sites or paths.", "search": "The learned potential PET-OMat-S v1.0.0, corrected to this case's 12 RPBE points, proposed the structures. From 6 unlike places it found 2 sites and traced 2 paths between sites, and 4 exchanges with one surface atom, of which DFT followed the lowest if it came within about 0.6 eV of the hops. Every energy here is DFT's, but which sites a saddle joins, and the stability of each point in other directions, rest on that corrected potential. An exchange that DFT didn't follow can still end far below the adatom's lowest site.", "left_out": "The energies have no zero-point or thermal part, and no spin–orbit coupling. The cell is neutral, and the surface has no defects but those named."}, "known_errors": ["No measurement on a strained, capped, alloyed or partly covered metal was compared. Against 87 measured barriers on flat faces, mostly of metals, r²SCAN+rVV10's median error is 26% (0.08 eV), more often too high than too low, which misses our mark of 20%. Between cases that share an adatom or a substrate and differ by over 0.1 eV, it has the right order in 169 of 186 pairs, with a mean error of 47% of the mean difference. The measurements have errors too, and those of different laboratories sometimes differ severalfold. On the 67 that all three have, the median errors are 25% in r²SCAN+rVV10, 26% in PBEsol and 19% in RPBE.", "Against 26 measured adsorption energies of metal atoms, nearly all on metals, r²SCAN+rVV10's median error is 26% (0.53 eV; always guessing the measured median gives 15%), and it binds too strongly in 21. That misses our mark of 10%.", "A harder search from other starts, begun on another potential, was made for 24 random cases of this sort. It changed none of 31 barriers by over 0.03 eV, and 2 more had a value in only one of the searches. Rearranged structures are only met by chance, and it met one over 0.1 eV below the usual search's lowest in 1 of those cases. In one its lowest site was 1.6 eV (20%) higher.", "In 15 random cases on flat metals, two more layers with a finer k-mesh and more vacuum changed barriers by a mean of 0.01 eV (2% of their mean size) and at most 0.03 eV, and adsorption energies by a mean of 0.04 eV (1% or less of their mean size) and at most 0.14 eV. In 1 case the larger cell gave no barrier. In one more the two cells' lowest sites were unlike structures, 2.8 eV apart.", "In 11 random cases on flat metals, a wider cell changed barriers by a mean of 0.01 eV (3% of their mean size) and at most 0.07 eV, and adsorption energies by a mean of 0.04 eV (1% of their mean size) and at most 0.11 eV. In one more the two cells' lowest sites were unlike structures, 1.1 eV apart."], "meanings": "An adsorption energy is from the clean slab and the free atom, and is negative where the atom binds. A barrier for hopping is the highest saddle on the lowest route that was found from the adatom's lowest site to a copy of it, less that site's energy. A structure counts as rearranged, and not as a site, if an atom of the slab has left its place, or if the adatom lies over 2 Å below where it would touch the slab from above (by covalent radii).", "energies_eV": {"barrier for hopping, in the easiest direction": {"RPBE": 0.151, "r²SCAN+rVV10": 0.054}, "adsorption energy": {"RPBE": -3.297, "r²SCAN+rVV10": -3.788}}, "rates_per_second": {"about": "At 25, 100, 250 and 400 °C, for crossing one copy of that saddle from the site that its barrier counts from, by transition-state theory with no tunnelling or recrossing. Every method takes RPBE's prefactors, which treat the adatom alone, on a held slab, as a quantum harmonic oscillator. The prefactors haven't been checked against measurements, and an error of 0.1 eV in a barrier changes a rate 49-fold at 25 °C and 5.6-fold at 400 °C.", "hopping, in the easiest direction": {"prefactor": "2.7e12, 2.7e12, 2.7e12, 2.7e12 (from vibrations of 3.1, 3.1 and 6.3 THz at the site, and 3.7 and 6.2 THz across the saddle)", "RPBE": "7.5e9, 2.4e10, 9.4e10, 2.0e11", "r²SCAN+rVV10": "3.3e11, 5.0e11, 8.1e11, 1.1e12"}}, "routes_in_RPBE": {"barrier for hopping, in the easiest direction": "Routes of this height span the whole plane. On the corrected potential one of them has 2 moves, of 1.5 and 1.5 Å, and advances by (-2.6, 0.0) Å."}, "sites_and_saddles_in_RPBE": {"lowest site": {"place": "an hcp hollow (above an atom of the second layer)", "nearest_neighbours_A": "3 Co at 2.32", "height_over_the_clean_slab's_outermost_atom_A": 1.76, "most_displaced_atom_of_the_slab": "Co, by 0.06 Å", "adatom's_Bader_charge_e": -0.06, "adatom's_Hirshfeld_moment_muB_along_the_top_layer's": 0.96, "change_in_the_work_function_eV": -0.35, "atoms_around_the_adatom_A": "Ni 0.00 0.00 0.00; Co -1.33 -0.77 -1.74; Co 1.33 -0.76 -1.74; Co 0.00 1.53 -1.74; Co 0.00 -2.94 -1.75; Co -2.55 1.47 -1.75; Co 2.55 1.47 -1.75; Co 0.00 0.00 -3.69"}, "saddle of the hop": {"energy_over_the_lowest_site_eV": 0.151, "place": "a bridge", "nearest_neighbours_A": "2 Co at 2.27, 1 Co at 2.61", "height_over_the_clean_slab's_outermost_atom_A": 1.78, "most_displaced_atom_of_the_slab": "Co, by 0.10 Å", "adatom's_Bader_charge_e": -0.06, "adatom's_Hirshfeld_moment_muB_along_the_top_layer's": 0.96, "change_in_the_work_function_eV": -0.36, "adatom's_rough_share_of_the_motion_along_the_path": 0.96, "atoms_around_the_adatom_A": "Ni 0.00 0.00 0.00; Co -0.54 -1.28 -1.79; Co 0.84 1.11 -1.80; Co -1.73 1.00 -1.68; Co 2.02 -1.17 -1.72; Co -0.49 3.24 -1.78; Co -3.05 -1.19 -1.78; Co 0.78 -0.45 -3.72; Co 3.35 1.03 -1.78; Co 0.78 -3.41 -1.78; Co -1.77 -0.45 -3.72; Co -0.50 1.76 -3.72"}, "other site 1": {"energy_over_the_lowest_site_eV": 0.115, "place": "an fcc hollow (above no atom of the second layer)", "nearest_neighbours_A": "3 Co at 2.33", "height_over_the_clean_slab's_outermost_atom_A": 1.79, "most_displaced_atom_of_the_slab": "Co, by 0.06 Å", "adatom's_Bader_charge_e": -0.07, "adatom's_Hirshfeld_moment_muB_along_the_top_layer's": 0.93, "change_in_the_work_function_eV": -0.35, "atoms_around_the_adatom_A": "Ni 0.00 0.00 0.00; Co 1.32 0.76 -1.76; Co 0.00 -1.53 -1.76; Co -1.33 0.76 -1.75; Co 2.54 -1.47 -1.77; Co 0.00 2.94 -1.78; Co -2.55 -1.47 -1.78; Co 1.27 -0.74 -3.73; Co 0.00 1.47 -3.73; Co -1.28 -0.74 -3.73"}}, "clean_surface": {"work_function_eV": {"RPBE": 4.68, "r²SCAN+rVV10": 5.02}, "top_layer's_d_band_centre_from_the_Fermi_level_eV": {"RPBE": {"Co": -1.34}}, "largest_Hirshfeld_moment_of_an_atom_muB": {"RPBE": 1.81, "r²SCAN+rVV10": 1.88}}, "free_atom": {"moment_muB": {"RPBE": 2.0, "r²SCAN+rVV10": 2.0}}, "run_times": ["r²SCAN+rVV10 relaxation of a bulk metal in the DFT code (2 atoms): 14 s on 8 vCPUs (AMD EPYC).", "r²SCAN+rVV10 relaxation of a clean slab (64 atoms): 368 s on 16 vCPUs (AMD EPYC).", "RPBE relaxation of a bulk metal in the DFT code (2 atoms): 13 s on 8 vCPUs (AMD EPYC).", "RPBE relaxation of a clean slab, 2 runs (64 atoms): 44 to 625 s each on 16 vCPUs (AMD EPYC, Intel Xeon).", "search for sites and paths on the learned potential PET-OMat-S v1.0.0 (65 atoms): 113 s on 8 vCPUs (Intel Xeon).", "RPBE single points that steer the search in the DFT code, 3 runs (65 atoms): 56 to 176 s each on 16 vCPUs (AMD EPYC, Intel Xeon).", "search for sites and paths on the learned potential PET-OMat-S v1.0.0, corrected to the DFT points so far, 2 runs (65 atoms): 136 to 186 s each on 8 vCPUs (AMD EPYC).", "RPBE points that settle a minimum, and its search for lower states, in the DFT code, 2 runs (65 atoms): 221 to 411 s each on 16 vCPUs (AMD EPYC, Intel Xeon).", "RPBE points that settle a saddle, and its search for lower states, in the DFT code (65 atoms): 325 s on 16 vCPUs (AMD EPYC).", "RPBE single point of a clean slab, with the search for lower states, in the DFT code (64 atoms): 212 s on 16 vCPUs (Intel Xeon).", "RPBE states of a free atom in the DFT code (1 atoms): 18 s on 8 vCPUs (AMD EPYC).", "RPBE single points for the adatom's vibrations in the DFT code, 2 runs (65 atoms): 356 to 455 s each on 16 vCPUs (AMD EPYC 9755).", "r²SCAN+rVV10 single point of a clean slab, with the search for lower states, in the DFT code (64 atoms): 313 s on 16 vCPUs (AMD EPYC).", "r²SCAN+rVV10 states of a free atom in the DFT code (1 atoms): 150 s on 8 vCPUs (AMD EPYC).", "r²SCAN+rVV10 points that settle a minimum, and its search for lower states, in the DFT code, 2 runs (65 atoms): 634 to 1,278 s each on 16 vCPUs (AMD EPYC, Intel Xeon).", "r²SCAN+rVV10 points that settle a saddle, and its search for lower states, in the DFT code (65 atoms): 613 s on 16 vCPUs (AMD EPYC)."]}